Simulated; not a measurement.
{"formula": "EuAu2In4", "space_group": "Pnma", "property": "orbital make-up of the electronic states", "method": {"name": "r²SCAN, with Löwdin's projections of the states", "program": "our DFT code", "known_error": "In our tests on 61 crystals, our DFT code and VASP agreed within 0.05 eV on a centre and 1 point on a share nine times in ten, but another choice of orbitals often changes a share by 10 to 60% of itself, and typically moves a centre by 0.1 eV, or by 0.3 for an early metal's d and 0.7 for a metal's p."}, "notes": ["Our DFT code projects the states on free atoms' orbitals, made orthogonal by Löwdin's method, and our own script averages over energy, so counts and shares are approximate.", "A shell's centre is the mean energy of the middle 80% of its filled states, over all its element's atoms, and its marks are the means around their 10% and 90% points. Its count includes its share of the bonds, so a formally empty shell has one too.", "Energies are from the Fermi level, and states are counted down to −12 eV, or −17 for Eu 5d, In 5s and In 5p. A shell may have gaps between its marks, so its centre is a mean and needn't be a level. Weight in a distant band can pull a mark far out, and the centre too.", "Densities of states are of both spins, and are converged to about 5%, except beside narrow peaks and in dips. Those at the Fermi level are averaged over about 0.1 eV, so beside a steep edge they take in its tail.", "The rest of the states lies in shells that aren't named, such as most elements' outer s, or in no orbital, as between the atoms. Most metals' empty p shells aren't projected on, so their neighbours' counts and shares take in part of that weight.", "The d shell of Eu is wide enough to take in part of the neighbours' states, so its weight in the filled states and at the Fermi level can be too high.", "These states are calculated without spin–orbit coupling, which would split Au 5d, Eu 4f and In 5p.", "The remaining notes are on the crystal's structure and ground state.", "r²SCAN puts Eu's filled 4f levels too high, which narrows the gap of a compound of divalent Eu or closes it, and its volume can be 5% too small.", "r²SCAN can choose the wrong magnetic order in a metal."], "caution": "The crystal's structure or ground state is in some doubt; see the notes after the results.", "structure": {"cell": {"a": 18.598, "b": 4.641, "c": 7.574}, "sites": [["Eu", "4c", 0.1429, 0.25, 0.033], ["Au", "4c", 0.2168, 0.25, 0.5396], ["Au", "4c", 0.4611, 0.25, 0.748], ["In", "4c", 0.0658, 0.25, 0.4827], ["In", "4c", 0.3114, 0.25, 0.2413], ["In", "4c", 0.3141, 0.25, 0.8338], ["In", "4c", 0.4649, 0.25, 0.3628]], "relaxed_in": "r²SCAN", "starting_structure": "a measured one from the Crystallography Open Database"}, "values": {"filled_shells": {"Eu 5d": {"electrons_per_atom": 1.8, "centre_eV": -3.09, "lower_mark_eV": -7.2, "upper_mark_eV": -0.4}, "Eu 4f": {"electrons_per_atom": 6.9, "centre_eV": -0.42, "lower_mark_eV": -0.6, "upper_mark_eV": -0.3}, "Au 5d": {"electrons_per_atom": 9.5, "centre_eV": -5.16, "lower_mark_eV": -6.1, "upper_mark_eV": -4.1}, "In 5s": {"electrons_per_atom": 1.2, "centre_eV": -5.61, "lower_mark_eV": -8.6, "upper_mark_eV": -1.6}, "In 5p": {"electrons_per_atom": 2.0, "centre_eV": -3.24, "lower_mark_eV": -7.3, "upper_mark_eV": -0.6}}, "states_at_the_fermi_level_per_eV_per_atom": 0.41, "mean_states_per_eV_per_atom_in_ranges_from_the_fermi_level": {"−1.5 to 0 eV": 1.06, "−0.3 to 0 eV": 0.6, "0 to 0.3 eV": 0.33, "0 to 1.5 eV": 0.31}, "shares_at_the_fermi_level_percent": {"In 5p": 46, "Eu 4f": 17, "Eu 5d": 14, "In 5s": 11, "Au 5d": 5, "the rest": 7}, "states_at_the_fermi_level_per_eV_per_atom_of_its_element": {"Eu 5d": 0.41, "Eu 4f": 0.47, "Au 5d": 0.069, "In 5s": 0.078, "In 5p": 0.33}}, "ground_state": {"method": "r²SCAN", "program": "our DFT code", "energy_above_hull_meV_per_atom": 0, "magnetic_order": "antiferromagnetic", "kind_of_order_is_decided_in_this_method": false}, "notes_on_the_results": {"notes": ["Within 1.5 eV of the Fermi level the density of states, per eV and atom and averaged over about 0.1 eV, is highest (4.18) at −0.40 eV. It stays above half of that from −0.53 to −0.33 eV. Within 1.5 eV of the Fermi level it is lowest (0.24) at +0.30 eV.", "The remaining notes are on the crystal's structure and ground state.", "The magnetic order is undecided, since the lowest states are too close to rank with confidence."]}, "run_times": {"this_property": ["Our DFT code, r²SCAN single point with density of states (56 atoms, 60 k-points, 252-point k-mesh for the density of states, spin-polarised): 24 min on 16 vCPUs (AMD EPYC)."]}}